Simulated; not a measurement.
{"formula": "Ca6Ag5Zn", "space_group": "Cmmm", "property": "plasma frequency and Fermi velocity", "method": {"name": "r²SCAN", "program": "The DFT code and BoltzTraP2 26.3.1", "known_error": "In our tests on 28 metals, its plasma frequencies missed the measured ones by 13% in the median and were mostly too high, most of all in the magnets Fe and FeSn, at 1.7 and 2.6 times the measured."}, "notes": ["BoltzTraP2 interpolated the bands from 16704 irreducible k-points. The sums over the Fermi surface are at 300 K, without spin–orbit coupling. The plasma frequency is Drude's, unscreened. All electrons are taken to have one mean free path λ, which isn't calculated. Correlations that make electrons heavier are left out."], "structure": {"cell": {"a": 5.202, "b": 15.62, "c": 7.368}, "sites": [["Ca", "4k", 0, 0, 0.2518], ["Ca", "8n", 0, 0.334, 0.2521], ["Ag", "2b", 0.5, 0, 0], ["Ag", "4i", 0, 0.1676, 0], ["Ag", "4j", 0, 0.1658, 0.5], ["Zn", "2c", 0.5, 0, 0.5]], "relaxed_in": "r²SCAN", "starting_structure": "a calculated one from the Alexandria database"}, "values": {"plasma_frequency_eV": 5.67, "rms_fermi_velocity_1e5_m_per_s": 6.35, "resistivity_times_mean_free_path_1e-16_ohm_m2": 10.8, "lowest_plasma_frequency_eV": 5.56, "highest_plasma_frequency_eV": 5.75, "resistivity_times_mean_free_path_along_best_axis_1e-16_ohm_m2": 10.4, "resistivity_times_mean_free_path_along_worst_axis_1e-16_ohm_m2": 11.2}, "ground_state": {"method": "r²SCAN", "program": "dft", "energy_above_hull_meV_per_atom": 36, "magnetic_order": "none"}, "notes_on_the_results": {"notes": ["The plasma frequency is 5.75 eV along c, 5.69 along a and 5.56 along b, with a root mean square of 5.67. On their own k-mesh, these sums have 0.76 states per eV and atom at the Fermi level.", "The resistivity times λ is 10.4 × 10⁻¹⁶ Ω m² along c, 10.6 along a and 11.2 along b, with a harmonic mean of 10.8."]}, "run_times": {"this_property": ["r²SCAN single point with band energies, 35 runs (12 atoms, 144 k-points): from 9 s (bands at 60 k-points) to 55 s (bands at 1,044 k-points) on 16 vCPUs (AMD EPYC), summing to 21 min.", "BoltzTraP2, band interpolation and Boltzmann transport, 5 runs (12 atoms, 8 bands): from 5 s (60 irreducible k-points) to 30 s (2,169 irreducible k-points) on 4 vCPUs (AMD EPYC), summing to 63 s.", "BoltzTraP2, band interpolation and Boltzmann transport, 2 runs (12 atoms, 8 bands): 5.9 min (5,941 irreducible k-points) and 22 min (16,704 irreducible k-points) on 32 vCPUs (AMD EPYC).", "Together these used 21 vCPU-hours."]}}